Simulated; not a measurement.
{"formula": "CuMn2(PO4)3", "space_group": "P-1", "property": "infrared spectrum", "method": {"name": "r²SCAN+U (U = 1.7 eV on Mn), from the harmonic vibrations at Γ and the Born charges, with those charges from Berry phases, and with the electronic permittivity in PBEsol+U (U = 7 eV on Cu and 3.9 eV on Mn)", "program": "dft", "known_error": "In our tests of r²SCAN on 200 measured infrared and Raman lines of 41 crystals, half of the frequencies were within 1.6% and nine in ten within 7%, soft ones worst, but no intensity was compared with a measurement; none of those tests was on a magnet."}, "notes": ["By symmetry, the optical modes are 51Ag, seen in Raman spectra alone; and 54Au, seen in infrared spectra alone.", "Only a few kinds of bond are examined in naming a mode's motion, so it may also stretch others.", "The lines are at their harmonic, transverse frequencies. Stability away from Γ wasn't calculated. Intensities are areas, averaged over directions and for a mole of the formula as it's written. A relative one has the largest as 100, and is null where symmetry forbids the line. Only the main shares of the kinetic energy are given.", "The remaining notes are on the crystal's structure and ground state.", "r²SCAN binds monovalent Cu in oxides too weakly against divalent Cu and the metal, by about 0.1 eV for each Cu atom in our test against measurement. So it makes Cu₂O unstable against CuO and Cu, though the real one is stable.", "r²SCAN+U can choose the wrong magnetic order, or give one to a crystal that really has none.", "With a U, an order of the d orbitals can distort a crystal far more than it really does."], "caution": "The crystal's structure or ground state is in some doubt; see the notes after the results.", "values": {"infrared_active_lines": 54, "strongest_line_cm-1": 974, "its_intensity_km_per_mol": 4172, "total_intensity_km_per_mol": 20965, "highest_polar_longitudinal_frequency_cm-1": 1246, "lines": [{"frequency_cm-1": 71, "symmetry": "Ag", "relative_intensity": null, "raman_active": true, "kinetic_energy": "O 82%", "motion": "turns PO₄ groups"}, {"frequency_cm-1": 84, "symmetry": "Au", "relative_intensity": 0, "raman_active": false, "kinetic_energy": "Cu 64%, O 26%"}, {"frequency_cm-1": 91, "symmetry": "Au", "relative_intensity": 0, "raman_active": false, "kinetic_energy": "O 54%, Cu 33%"}, {"frequency_cm-1": 99, "symmetry": "Ag", "relative_intensity": null, "raman_active": true, "kinetic_energy": "O 88%", "motion": "turns PO₄ groups"}, {"frequency_cm-1": 105, "symmetry": "Au", "relative_intensity": 0, "raman_active": false, "kinetic_energy": "Cu 73%, O 20%"}, {"frequency_cm-1": 114, "symmetry": "Ag", "relative_intensity": null, "raman_active": true, "kinetic_energy": "O 71%, P 17%", "motion": "shifts PO₄ groups"}, {"frequency_cm-1": 114, "symmetry": "Au", "relative_intensity": 0, "raman_active": false, "kinetic_energy": "O 64%, Cu 23%"}, {"frequency_cm-1": 125, "symmetry": "Au", "relative_intensity": 0, "raman_active": false, "kinetic_energy": "O 72%"}, {"frequency_cm-1": 134, "symmetry": "Ag", "relative_intensity": null, "raman_active": true, "kinetic_energy": "O 77%"}, {"frequency_cm-1": 143, "symmetry": "Au", "relative_intensity": 0, "raman_active": false, "kinetic_energy": "O 44%, Mn 38%, P 16%"}, {"frequency_cm-1": 146, "symmetry": "Au", "relative_intensity": 0, "raman_active": false, "kinetic_energy": "Cu 71%, O 18%"}, {"frequency_cm-1": 153, "symmetry": "Ag", "relative_intensity": null, "raman_active": true, "kinetic_energy": "O 54%, Mn 36%"}, {"frequency_cm-1": 157, "symmetry": "Ag", "relative_intensity": null, "raman_active": true, "kinetic_energy": "O 67%, Mn 20%"}, {"frequency_cm-1": 159, "symmetry": "Au", "relative_intensity": 0, "raman_active": false, "kinetic_energy": "Cu 47%, O 43%"}, {"frequency_cm-1": 165, "symmetry": "Ag", "relative_intensity": null, "raman_active": true, "kinetic_energy": "O 57%, Mn 30%"}, {"frequency_cm-1": 169, "symmetry": "Au", "relative_intensity": 2, "raman_active": false, "kinetic_energy": "O 52%, Cu 36%"}, {"frequency_cm-1": 179, "symmetry": "Ag", "relative_intensity": null, "raman_active": true, "kinetic_energy": "O 73%, P 16%"}, {"frequency_cm-1": 184, "symmetry": "Au", "relative_intensity": 3, "raman_active": false, "kinetic_energy": "O 60%, Cu 26%"}, {"frequency_cm-1": 191, "symmetry": "Au", "relative_intensity": 0, "raman_active": false, "kinetic_energy": "O 68%"}, {"frequency_cm-1": 196, "symmetry": "Au", "relative_intensity": 0, "raman_active": false, "kinetic_energy": "O 63%, Mn 18%, P 16%"}, {"frequency_cm-1": 200, "symmetry": "Ag", "relative_intensity": null, "raman_active": true, "kinetic_energy": "O 78%", "motion": "turns PO₄ groups"}, {"frequency_cm-1": 202, "symmetry": "Ag", "relative_intensity": null, "raman_active": true, "kinetic_energy": "O 57%, Mn 27%, P 16%"}, {"frequency_cm-1": 210, "symmetry": "Au", "relative_intensity": 2, "raman_active": false, "kinetic_energy": "O 71%, Cu 21%"}, {"frequency_cm-1": 213, "symmetry": "Au", "relative_intensity": 0, "raman_active": false, "kinetic_energy": "O 67%, Cu 19%"}, {"frequency_cm-1": 219, "symmetry": "Ag", "relative_intensity": null, "raman_active": true, "kinetic_energy": "O 60%, Mn 25%, P 15%"}, {"frequency_cm-1": 224, "symmetry": "Ag", "relative_intensity": null, "raman_active": true, "kinetic_energy": "O 59%, P 21%, Mn 19%", "motion": "shifts PO₄ groups"}, {"frequency_cm-1": 231, "symmetry": "Ag", "relative_intensity": null, "raman_active": true, "kinetic_energy": "O 76%, P 16%"}, {"frequency_cm-1": 234, "symmetry": "Au", "relative_intensity": 2, "raman_active": false, "kinetic_energy": "O 68%"}, {"frequency_cm-1": 254, "symmetry": "Au", "relative_intensity": 3, "raman_active": false, "kinetic_energy": "O 87%"}, {"frequency_cm-1": 254, "symmetry": "Ag", "relative_intensity": null, "raman_active": true, "kinetic_energy": "O 70%, P 17%"}, {"frequency_cm-1": 262, "symmetry": "Au", "relative_intensity": 0, "raman_active": false, "kinetic_energy": "O 71%"}, {"frequency_cm-1": 263, "symmetry": "Au", "relative_intensity": 2, "raman_active": false, "kinetic_energy": "O 80%", "motion": "turns PO₄ groups"}, {"frequency_cm-1": 263, "symmetry": "Ag", "relative_intensity": null, "raman_active": true, "kinetic_energy": "O 63%, Mn 20%, P 16%", "motion": "shifts PO₄ groups"}, {"frequency_cm-1": 274, "symmetry": "Ag", "relative_intensity": null, "raman_active": true, "kinetic_energy": "O 81%"}, {"frequency_cm-1": 275, "symmetry": "Au", "relative_intensity": 0, "raman_active": false, "kinetic_energy": "O 63%, Mn 19%, P 15%"}, {"frequency_cm-1": 288, "symmetry": "Ag", "relative_intensity": null, "raman_active": true, "kinetic_energy": "O 63%, Mn 32%"}, {"frequency_cm-1": 292, "symmetry": "Au", "relative_intensity": 0, "raman_active": false, "kinetic_energy": "O 38%, Cu 29%, Mn 27%"}, {"frequency_cm-1": 301, "symmetry": "Au", "relative_intensity": 0, "raman_active": false, "kinetic_energy": "O 71%"}, {"frequency_cm-1": 307, "symmetry": "Ag", "relative_intensity": null, "raman_active": true, "kinetic_energy": "O 58%, Mn 37%"}, {"frequency_cm-1": 317, "symmetry": "Au", "relative_intensity": 8, "raman_active": false, "kinetic_energy": "O 56%, Mn 28%"}, {"frequency_cm-1": 331, "symmetry": "Ag", "relative_intensity": null, "raman_active": true, "kinetic_energy": "O 71%, Mn 21%"}, {"frequency_cm-1": 339, "symmetry": "Au", "relative_intensity": 5, "raman_active": false, "kinetic_energy": "O 74%, Mn 19%"}, {"frequency_cm-1": 348, "symmetry": "Ag", "relative_intensity": null, "raman_active": true, "kinetic_energy": "O 75%, Mn 19%"}, {"frequency_cm-1": 352, "symmetry": "Au", "relative_intensity": 6, "raman_active": false, "kinetic_energy": "O 64%, Mn 21%"}, {"frequency_cm-1": 355, "symmetry": "Ag", "relative_intensity": null, "raman_active": true, "kinetic_energy": "O 65%, Mn 30%"}, {"frequency_cm-1": 366, "symmetry": "Ag", "relative_intensity": null, "raman_active": true, "kinetic_energy": "O 75%, Mn 17%"}, {"frequency_cm-1": 378, "symmetry": "Au", "relative_intensity": 2, "raman_active": false, "kinetic_energy": "O 76%, Mn 18%", "motion": "bends PO₄ groups"}, {"frequency_cm-1": 388, "symmetry": "Ag", "relative_intensity": null, "raman_active": true, "kinetic_energy": "O 72%, P 17%"}, {"frequency_cm-1": 391, "symmetry": "Ag", "relative_intensity": null, "raman_active": true, "kinetic_energy": "O 65%, Mn 27%"}, {"frequency_cm-1": 392, "symmetry": "Au", "relative_intensity": 12, "raman_active": false, "kinetic_energy": "O 60%, Mn 28%"}, {"frequency_cm-1": 399, "symmetry": "Au", "relative_intensity": 8, "raman_active": false, "kinetic_energy": "O 71%, Mn 22%"}, {"frequency_cm-1": 411, "symmetry": "Au", "relative_intensity": 18, "raman_active": false, "kinetic_energy": "O 74%, Mn 20%", "motion": "bends PO₄ groups"}, {"frequency_cm-1": 414, "symmetry": "Ag", "relative_intensity": null, "raman_active": true, "kinetic_energy": "O 84%", "motion": "bends PO₄ groups"}, {"frequency_cm-1": 431, "symmetry": "Au", "relative_intensity": 9, "raman_active": false, "kinetic_energy": "O 67%, Mn 27%"}, {"frequency_cm-1": 433, "symmetry": "Au", "relative_intensity": 5, "raman_active": false, "kinetic_energy": "O 89%", "motion": "bends PO₄ groups"}, {"frequency_cm-1": 437, "symmetry": "Ag", "relative_intensity": null, "raman_active": true, "kinetic_energy": "O 90%", "motion": "bends PO₄ groups"}, {"frequency_cm-1": 442, "symmetry": "Au", "relative_intensity": 4, "raman_active": false, "kinetic_energy": "O 82%", "motion": "bends PO₄ groups"}, {"frequency_cm-1": 450, "symmetry": "Ag", "relative_intensity": null, "raman_active": true, "kinetic_energy": "O 90%", "motion": "bends PO₄ groups"}, {"frequency_cm-1": 456, "symmetry": "Au", "relative_intensity": 12, "raman_active": false, "kinetic_energy": "O 83%", "motion": "bends PO₄ groups"}, {"frequency_cm-1": 462, "symmetry": "Ag", "relative_intensity": null, "raman_active": true, "kinetic_energy": "O 81%", "motion": "bends PO₄ groups"}, {"frequency_cm-1": 475, "symmetry": "Ag", "relative_intensity": null, "raman_active": true, "kinetic_energy": "O 74%, Mn 17%", "motion": "bends PO₄ groups"}, {"frequency_cm-1": 491, "symmetry": "Ag", "relative_intensity": null, "raman_active": true, "kinetic_energy": "O 89%", "motion": "bends PO₄ groups"}, {"frequency_cm-1": 491, "symmetry": "Au", "relative_intensity": 0, "raman_active": false, "kinetic_energy": "O 78%, P 15%", "motion": "bends PO₄ groups"}, {"frequency_cm-1": 509, "symmetry": "Au", "relative_intensity": 2, "raman_active": false, "kinetic_energy": "O 56%, P 35%", "motion": "bends PO₄ groups"}, {"frequency_cm-1": 511, "symmetry": "Ag", "relative_intensity": null, "raman_active": true, "kinetic_energy": "O 61%, P 37%", "motion": "bends PO₄ groups"}, {"frequency_cm-1": 529, "symmetry": "Ag", "relative_intensity": null, "raman_active": true, "kinetic_energy": "O 65%, P 34%", "motion": "bends PO₄ groups"}, {"frequency_cm-1": 531, "symmetry": "Au", "relative_intensity": 0, "raman_active": false, "kinetic_energy": "O 48%, P 36%", "motion": "bends PO₄ groups"}, {"frequency_cm-1": 539, "symmetry": "Ag", "relative_intensity": null, "raman_active": true, "kinetic_energy": "O 60%, P 32%", "motion": "bends PO₄ groups"}, {"frequency_cm-1": 540, "symmetry": "Au", "relative_intensity": 1, "raman_active": false, "kinetic_energy": "O 57%, P 38%", "motion": "bends PO₄ groups"}, {"frequency_cm-1": 549, "symmetry": "Au", "relative_intensity": 1, "raman_active": false, "kinetic_energy": "O 61%, P 32%", "motion": "bends PO₄ groups"}, {"frequency_cm-1": 559, "symmetry": "Ag", "relative_intensity": null, "raman_active": true, "kinetic_energy": "O 63%, P 30%", "motion": "bends PO₄ groups"}, {"frequency_cm-1": 566, "symmetry": "Au", "relative_intensity": 2, "raman_active": false, "kinetic_energy": "O 61%, P 28%", "motion": "bends PO₄ groups"}, {"frequency_cm-1": 569, "symmetry": "Ag", "relative_intensity": null, "raman_active": true, "kinetic_energy": "O 68%, P 27%", "motion": "bends PO₄ groups"}, {"frequency_cm-1": 596, "symmetry": "Au", "relative_intensity": 3, "raman_active": false, "kinetic_energy": "O 50%, P 33%, Mn 17%", "motion": "bends PO₄ groups"}, {"frequency_cm-1": 609, "symmetry": "Ag", "relative_intensity": null, "raman_active": true, "kinetic_energy": "O 57%, P 25%, Mn 18%", "motion": "bends PO₄ groups"}, {"frequency_cm-1": 622, "symmetry": "Au", "relative_intensity": 9, "raman_active": false, "kinetic_energy": "O 63%, P 34%", "motion": "bends PO₄ groups"}, {"frequency_cm-1": 634, "symmetry": "Ag", "relative_intensity": null, "raman_active": true, "kinetic_energy": "O 62%, P 29%", "motion": "bends PO₄ groups"}, {"frequency_cm-1": 645, "symmetry": "Ag", "relative_intensity": null, "raman_active": true, "kinetic_energy": "O 62%, P 26%", "motion": "bends PO₄ groups"}, {"frequency_cm-1": 646, "symmetry": "Au", "relative_intensity": 4, "raman_active": false, "kinetic_energy": "O 64%, P 28%", "motion": "bends PO₄ groups"}, {"frequency_cm-1": 670, "symmetry": "Au", "relative_intensity": 0, "raman_active": false, "kinetic_energy": "O 61%, P 27%", "motion": "bends PO₄ groups"}, {"frequency_cm-1": 683, "symmetry": "Ag", "relative_intensity": null, "raman_active": true, "kinetic_energy": "O 65%, P 22%", "motion": "bends PO₄ groups"}, {"frequency_cm-1": 827, "symmetry": "Au", "relative_intensity": 50, "raman_active": false, "kinetic_energy": "O 71%, P 29%", "motion": "stretches P–O antisymmetrically"}, {"frequency_cm-1": 833, "symmetry": "Ag", "relative_intensity": null, "raman_active": true, "kinetic_energy": "O 70%, P 29%", "motion": "stretches P–O antisymmetrically"}, {"frequency_cm-1": 893, "symmetry": "Au", "relative_intensity": 27, "raman_active": false, "kinetic_energy": "O 73%, P 27%", "motion": "stretches P–O antisymmetrically"}, {"frequency_cm-1": 899, "symmetry": "Ag", "relative_intensity": null, "raman_active": true, "kinetic_energy": "O 70%, P 29%", "motion": "stretches P–O antisymmetrically"}, {"frequency_cm-1": 947, "symmetry": "Ag", "relative_intensity": null, "raman_active": true, "kinetic_energy": "O 62%, P 38%", "motion": "stretches P–O antisymmetrically"}, {"frequency_cm-1": 957, "symmetry": "Au", "relative_intensity": 42, "raman_active": false, "kinetic_energy": "O 67%, P 33%", "motion": "stretches P–O antisymmetrically"}, {"frequency_cm-1": 974, "symmetry": "Au", "relative_intensity": 100, "raman_active": false, "kinetic_energy": "O 65%, P 35%", "motion": "stretches P–O antisymmetrically"}, {"frequency_cm-1": 1001, "symmetry": "Ag", "relative_intensity": null, "raman_active": true, "kinetic_energy": "O 67%, P 33%", "motion": "stretches P–O antisymmetrically"}, {"frequency_cm-1": 1015, "symmetry": "Ag", "relative_intensity": null, "raman_active": true, "kinetic_energy": "O 73%, P 26%", "motion": "stretches P–O antisymmetrically"}, {"frequency_cm-1": 1026, "symmetry": "Au", "relative_intensity": 19, "raman_active": false, "kinetic_energy": "O 89%", "motion": "stretches P–O"}, {"frequency_cm-1": 1034, "symmetry": "Au", "relative_intensity": 11, "raman_active": false, "kinetic_energy": "O 80%, P 20%", "motion": "stretches P–O"}, {"frequency_cm-1": 1035, "symmetry": "Ag", "relative_intensity": null, "raman_active": true, "kinetic_energy": "O 90%", "motion": "stretches P–O"}, {"frequency_cm-1": 1048, "symmetry": "Au", "relative_intensity": 7, "raman_active": false, "kinetic_energy": "O 90%", "motion": "stretches P–O"}, {"frequency_cm-1": 1050, "symmetry": "Ag", "relative_intensity": null, "raman_active": true, "kinetic_energy": "O 85%", "motion": "stretches P–O"}, {"frequency_cm-1": 1059, "symmetry": "Ag", "relative_intensity": null, "raman_active": true, "kinetic_energy": "O 86%", "motion": "stretches P–O"}, {"frequency_cm-1": 1060, "symmetry": "Au", "relative_intensity": 12, "raman_active": false, "kinetic_energy": "O 83%, P 17%", "motion": "stretches P–O"}, {"frequency_cm-1": 1079, "symmetry": "Ag", "relative_intensity": null, "raman_active": true, "kinetic_energy": "O 77%, P 23%", "motion": "stretches P–O"}, {"frequency_cm-1": 1109, "symmetry": "Au", "relative_intensity": 23, "raman_active": false, "kinetic_energy": "O 68%, P 31%", "motion": "stretches P–O antisymmetrically"}, {"frequency_cm-1": 1129, "symmetry": "Au", "relative_intensity": 19, "raman_active": false, "kinetic_energy": "O 68%, P 32%", "motion": "stretches P–O antisymmetrically"}, {"frequency_cm-1": 1133, "symmetry": "Ag", "relative_intensity": null, "raman_active": true, "kinetic_energy": "O 65%, P 35%", "motion": "stretches P–O antisymmetrically"}, {"frequency_cm-1": 1144, "symmetry": "Au", "relative_intensity": 25, "raman_active": false, "kinetic_energy": "O 65%, P 35%", "motion": "stretches P–O antisymmetrically"}, {"frequency_cm-1": 1154, "symmetry": "Ag", "relative_intensity": null, "raman_active": true, "kinetic_energy": "O 65%, P 35%", "motion": "stretches P–O antisymmetrically"}, {"frequency_cm-1": 1178, "symmetry": "Ag", "relative_intensity": null, "raman_active": true, "kinetic_energy": "O 62%, P 38%", "motion": "stretches P–O antisymmetrically"}, {"frequency_cm-1": 1201, "symmetry": "Au", "relative_intensity": 35, "raman_active": false, "kinetic_energy": "O 63%, P 37%", "motion": "stretches P–O antisymmetrically"}]}, "structure": {"cell": {"a": 8.076, "b": 8.341, "c": 8.351, "alpha": 60.43, "beta": 61.3, "gamma": 87.26}, "sites": [["Cu", "1a", 0, 0, 0], ["Cu", "1e", 0.5, 0.5, 0], ["Mn", "2i", 0.0603, 0.3525, 0.2953], ["Mn", "2i", 0.4307, 0.1385, 0.7166], ["P", "2i", 0.2425, 0.0472, 0.1985], ["P", "2i", 0.2601, 0.7627, 0.7699], ["P", "2i", 0.2755, 0.4763, 0.4661], ["O", "2i", 0.0552, 0.689, 0.8366], ["O", "2i", 0.0729, 0.8843, 0.3946], ["O", "2i", 0.0945, 0.4917, 0.6326], ["O", "2i", 0.2228, 0.0931, 0.9991], ["O", "2i", 0.2365, 0.919, 0.8298], ["O", "2i", 0.2533, 0.2324, 0.1964], ["O", "2i", 0.2623, 0.4888, 0.2817], ["O", "2i", 0.2939, 0.2725, 0.5902], ["O", "2i", 0.3347, 0.6072, 0.8909], ["O", "2i", 0.392, 0.8651, 0.5234], ["O", "2i", 0.4444, 0.0147, 0.1518], ["O", "2i", 0.4547, 0.6338, 0.3488]], "relaxed_in": "r²SCAN+U (U = 1.7 eV on Mn)", "starting_structure": "a calculated one from the Alexandria database"}, "ground_state": {"method": "r²SCAN+U", "program": "dft", "energy_above_hull_meV_per_atom": 50, "magnetic_order": "ferrimagnetic", "kind_of_order_is_decided_in_this_method": false}, "notes_on_the_results": {"notes": ["HSE06 gave no electronic permittivity. In HSE06 the crystal doesn't keep its magnetic order. So PBEsol stood in for HSE06, with a U of 7 eV on Cu and 3.9 eV on Mn. In our tests PBEsol+U's value was 8 to 34% above HSE06's in seven magnets, and 81% in one with a narrow gap, so it doesn't compare well with another crystal's in HSE06.", "The Born charges, as means over directions and each element's atoms, are 2.29 for Cu, 4.08 for Mn, 4.53 for P and −2.00 for O. A line's dipole needn't follow from the mean Born charges, since their principal values run from 1.16 to 3.59 for Cu, from 2.85 to 4.97 for Mn, from 2.84 to 5.47 for P and from −4.69 to −0.67 for O.", "The remaining notes are on the crystal's structure and ground state.", "The crystal's relaxation moved far from the starting structure.", "The crystal's relaxation began in space group R-3c with 36 atoms in the primitive cell, and didn't keep that symmetry.", "The magnetic order is undecided, since the lowest states are too close to rank with confidence.", "The crystal has moments on Cu, which has no U, and in our tests on such compounds the gap in r²SCAN+U was typically a third of HSE06's."]}, "run_times": {"this_property": ["r²SCAN+U finite-difference Γ-point phonons with their ground state (36 atoms, 4×4×4 k-mesh, spin-polarised): 95 min on 16 vCPUs (Intel Xeon).", "r²SCAN+U single point with Berry-phase polarisation, 109 runs (36 atoms, 5×5×5 k-mesh, spin-polarised): 63 s to 4.0 min each on 16 vCPUs, summing to 4.7 h.", "HSE06 single point (36 atoms, 3×3×3 k-mesh, spin-polarised): 22 min on 16 vCPUs (Intel Xeon).", "PBEsol+U single point, 3 runs (36 atoms, spin-polarised): from 15 s (3×3×3 k-mesh) to 52 s (5×5×5 k-mesh) on 16 vCPUs (Intel Xeon), summing to 89 s.", "PBEsol+U search for the lowest filling of the orbitals (36 atoms, 8 k-points, spin-polarised, light settings): 33 s on 4 vCPUs (Intel Xeon).", "PBEsol+U single point with band energies, 2 runs (36 atoms, 5×5×5 k-mesh, spin-polarised): 1.9 min (bands at 232 k-points) and 2.1 min (bands at 88 k-points) on 16 vCPUs (Intel Xeon).", "PBEsol+U DFPT permittivity and Born charges with their ground state (36 atoms, 4×4×4 k-mesh, further k-points of its own for the field's response, spin-polarised): 4.0 min on 16 vCPUs (Intel Xeon).", "Together these used 110 vCPU-hours."]}}